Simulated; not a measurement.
{"formula": "Nb4Rh5Ir", "space_group": "P-1", "property": "plasma frequency and Fermi velocity", "method": {"name": "r²SCAN", "program": "The DFT code and BoltzTraP2 26.3.1", "known_error": "In our tests on 28 metals, its plasma frequencies missed the measured ones by 13% in the median and were mostly too high, most of all in the magnets Fe and FeSn, at 1.7 and 2.6 times the measured."}, "notes": ["BoltzTraP2 interpolated the bands from 15002 irreducible k-points. The sums over the Fermi surface are at 300 K, without spin–orbit coupling. The plasma frequency is Drude's, unscreened. All electrons are taken to have one mean free path λ, which isn't calculated. Correlations that make electrons heavier are left out."], "values": {"plasma_frequency_eV": 3.77, "rms_fermi_velocity_1e5_m_per_s": 3.43, "resistivity_times_mean_free_path_1e-16_ohm_m2": 13.3, "lowest_plasma_frequency_eV": 3.36, "highest_plasma_frequency_eV": 4.26, "resistivity_times_mean_free_path_along_best_axis_1e-16_ohm_m2": 10.7, "resistivity_times_mean_free_path_along_worst_axis_1e-16_ohm_m2": 16.6}, "structure": {"cell": {"a": 4.778, "b": 5.537, "c": 6.318, "alpha": 76.39, "beta": 74.41, "gamma": 74.93}, "sites": [["Nb", "2i", 0.1932, 0.8136, 0.6202], ["Nb", "2i", 0.3745, 0.6173, 0.1935], ["Rh", "1a", 0, 0, 0], ["Rh", "2i", 0.2122, 0.3077, 0.5978], ["Rh", "2i", 0.3941, 0.0992, 0.2051], ["Ir", "1c", 0, 0.5, 0]], "relaxed_in": "r²SCAN", "starting_structure": "a calculated one from the Alexandria database"}, "ground_state": {"method": "r²SCAN", "program": "dft", "energy_above_hull_meV_per_atom": 46, "magnetic_order": "none"}, "notes_on_the_results": {"notes": ["The plasma frequency is 4.26 eV at 9° from the normal to the ac plane, 3.63 at 19° from c and 3.36 at 19° from the normal to the bc plane, with a root mean square of 3.77. On their own k-mesh, these sums have 0.71 states per eV and atom at the Fermi level.", "The resistivity times λ is 10.7 × 10⁻¹⁶ Ω m² at 8° from the normal to the ac plane, 13.8 at 19° from c and 16.6 at 19° from the normal to the bc plane, with a harmonic mean of 13.3."]}, "run_times": {"this_property": ["r²SCAN single point with band energies, 28 runs (10 atoms, 288 k-points): from 17 s (bands at 244 k-points) to 43 s (bands at 1,000 k-points) on 16 vCPUs, summing to 13 min.", "BoltzTraP2, band interpolation and Boltzmann transport, 3 runs (10 atoms, 8 bands): from 4 s (244 irreducible k-points) to 13 s (1,924 irreducible k-points) on 4 vCPUs (Intel Xeon), summing to 21 s.", "BoltzTraP2, band interpolation and Boltzmann transport, 2 runs (10 atoms, 8 bands): 56 s (5,294 irreducible k-points) and 11 min (15,002 irreducible k-points) on 32 vCPUs (Intel Xeon).", "Together these used 9.6 vCPU-hours."]}}